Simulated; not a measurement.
{"formula": "Mg4InSn4", "space_group": "I4/m", "property": "Bader charges", "method": {"name": "r²SCAN, with Bader's analysis of the density", "program": "our DFT code", "known_error": "In our tests on over 100 crystals, our DFT code's and VASP's mean charges of an element differed by 0.01 e in the median, and by about 0.3 e at most, in perchlorates, where our DFT code's match a calculation with all the electrons."}, "notes": ["A Bader charge is not an oxidation state: in a salt it's usually smaller, and in an alloy it also counts how the atoms share the space.", "Our own script averages the atoms' charges, and gives any maximum of the density on a bond between two like atoms of a non-metal or metalloid to those atoms.", "Electrons between the atoms, as in an electride, count as an atom's unless the density has a maximum there.", "The values leave out spin–orbit coupling.", "The remaining notes are on the crystal's structure and ground state.", "r²SCAN puts grey tin, the reference for Sn, about 0.1 eV per atom too far below white tin, the metal (against the real difference in Mehl et al., arXiv:2010.07168). So a metal's formation energy can be about 0.1 eV too high for each Sn atom, as our fit to measured intermetallics also finds, with a wide scatter. That changes its energy above the hull only where elemental Sn is a competing phase."], "values": {"mean_charges_e": {"Mg": 1.44, "In": -1.32, "Sn": -1.11}, "mean_basin_volumes_Å3": {"Mg": 8.0, "In": 36.8, "Sn": 37.2}}, "structure": {"cell": {"a": 11.167, "c": 3.491}, "sites": [["Mg", "8h", 0.3149, 0.361, 0], ["In", "2a", 0, 0, 0], ["Sn", "8h", 0.0464, 0.3192, 0]], "relaxed_in": "r²SCAN", "starting_structure": "a calculated one from the Alexandria database"}, "ground_state": {"method": "r²SCAN", "program": "our DFT code", "energy_above_hull_meV_per_atom": 167, "magnetic_order": "none"}, "run_times": {"this_property": ["Our DFT code, r²SCAN single point with Bader charges (9 atoms, 625 k-points): 10 s on 16 vCPUs (AMD EPYC)."]}}